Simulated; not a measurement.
{"formula": "Sc3ZnN", "space_group": "R-3c", "property": "optical response and colour of a metal", "method": {"name": "r²SCAN", "program": "dft", "known_error": "In our tests on 21 metals, its reflectance near 633 nm missed the measured one by 4 percentage points in the median, but by 19 to 28 in copper, TiN and AuAl₂, and in an earlier test by 38 in VN."}, "notes": ["The spectrum is that of independent particles, without local fields or spin–orbit coupling. The free electrons' damping isn't calculated, but taken as 0.1 eV. The transitions between bands are smeared by 0.1 eV, and their lifetimes, which would smooth peaks and dips, are left out.", "A reflectance is a flat surface's at normal incidence, and the colour is that of its mirror reflection in daylight. They and ε are means over polarisations. The film is free-standing and has that mean ε, and the sunlight is AM1.5G. The sphere is far smaller than the wavelength, and a value for a range is a mean over photon energy."], "caution": "Some of these results are doubtful; see the notes after them.", "values": {"unscreened_plasma_energy_of_free_electrons_eV": null, "polarisation_of_plasmon_and_onset": "none, as they are those of the mean ε", "lowest_plasmon_eV": null, "interband_onset_eV": null, "reflectance_percent": {"450 nm": 45, "550 nm": 45, "633 nm": 45, "650 nm": 45}, "permittivity_at_633_nm": {"ε1": 6.5, "ε2": 15}, "interband_ε2": {"0.5 eV": 25, "0.75 eV": 20, "1 eV": 22, "1.25 eV": 20, "1.5 eV": 21, "2 eV": 16, "3 eV": 13, "5 eV": 7.6}, "colour_CIELAB": {"L*": 73, "a*": 0, "b*": 0, "C*": 0}, "sunlight_absorbed_by_an_opaque_piece_percent": 53, "daylight_through_a_10_nm_film_percent": 29, "width_of_hyperbolic_range_eV": 0.0, "absorption_of_a_small_sphere_in_water_um2_per_um3": {"400 to 700 nm": 15, "700 to 1350 nm": 4.9}, "mean_interband_ε2_from_800_to_2500_nm": 21}, "structure": {"cell": {"a": 6.18, "c": 15.177}, "sites": [["Sc", "18e", 0.4534, 0, 0.25], ["Zn", "6a", 0, 0, 0.25], ["N", "6b", 0, 0, 0]], "relaxed_in": "r²SCAN", "starting_structure": "a calculated one from the Open Quantum Materials Database"}, "ground_state": {"method": "r²SCAN", "program": "dft", "energy_above_hull_meV_per_atom": 0, "magnetic_order": "none"}, "notes_on_the_results": {"notes": ["In this method it is a semimetal, whose few free carriers depend on how the Fermi level is smeared. Their plasma energy comes out about 0.7 eV, which is too rough to count as a value, and the plasmon gets none either.", "Up to 8 eV, the mean ε₂ of the transitions between bands has a local peak of 8.9 at 5.3 eV. It is already over 1 at 0.3 eV, the lowest energy that is looked at, so no onset is given.", "The absorption of a small sphere of it in water has no strong, clear peak between 0.5 and 5 eV, but rises to 44 μm² per μm³ by 5 eV. The sphere's plasmon needs ε₁ near −3.5 and a small ε₂.", "From 3.15 eV to 3.97 eV, ε₁ is negative for one polarisation and positive for another, and that is the widest of several such stretches. But to count as hyperbolic it has to be larger in size than ε₂ in both, and no such range is 0.05 eV wide. Within that stretch it comes nearest at 3.74 eV, where ε is −1.7 + 6.7i across c and 1.9 + 7.1i along c.", "The remaining notes are on the crystal's structure and ground state.", "The ground state's bands, in r²SCAN, touch or overlap only slightly, and that functional can close a real gap."]}, "run_times": {"this_property": ["r²SCAN single point with independent-particle optics (10 atoms, 7×7×7 k-mesh, 81 empty bands): 35 min on 4 vCPUs (AMD EPYC)."]}}